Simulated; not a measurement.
{"formula": "Ca3Ni4Cu2", "space_group": "C2/m", "property": "electric field gradients and quadrupole couplings", "method": {"name": "r²SCAN", "program": "our DFT code", "known_error": "In our tests on 74 crystals, 83 quadrupole couplings of various elements lay typically 10% from the measured ones, and within 25% four times in five, though small ones can be far off."}, "notes": ["The gradients are for atoms at rest. Vzz is the tensor's principal value of largest size. A coupling is the size of eQVzz/h, for the isotope's tabulated quadrupole moment Q (Stone, IAEA, INDC(NDS)-0833, 2021). A site's number counts its element's sites in the structure's order."], "caution": "Some of these results are doubtful; see the notes after them.", "values": {"sites": {"Ca1": {"Vzz_1e21_V_per_m2": -3.81, "asymmetry": 0.02, "isotope": "43Ca", "quadrupole_coupling_size_MHz": 3.76, "highest_NQR_line_MHz": 0.805}, "Ca2": {"Vzz_1e21_V_per_m2": -3.06, "asymmetry": 0.67, "isotope": "43Ca", "quadrupole_coupling_size_MHz": 3.02, "highest_NQR_line_MHz": 0.617}, "Ni1": {"Vzz_1e21_V_per_m2": -2.08, "asymmetry": 0.75, "isotope": "61Ni", "quadrupole_coupling_size_MHz": 8.15, "highest_NQR_line_MHz": 4.44}, "Ni2": {"Vzz_1e21_V_per_m2": 2.71, "asymmetry": 0.19, "isotope": "61Ni", "quadrupole_coupling_size_MHz": 10.6, "highest_NQR_line_MHz": 5.35}, "Cu": {"Vzz_1e21_V_per_m2": 3.87, "asymmetry": 0.59, "Vzz_axis": "at 87° to its shortest bond (to Ni)", "isotope": "63Cu", "quadrupole_coupling_size_MHz": 20.6, "highest_NQR_line_MHz": 10.9}}}, "structure": {"cell": {"a": 9.946, "b": 4.09, "c": 7.953, "beta": 102.63}, "sites": [["Ca", "2a", 0, 0, 0], ["Ca", "4i", 0.3753, 0, 0.624], ["Ni", "4i", 0.0851, 0, 0.6331], ["Ni", "4i", 0.2469, 0, 0.9182], ["Cu", "4i", 0.3224, 0, 0.2278]], "relaxed_in": "r²SCAN", "starting_structure": "a calculated one from the Alexandria database"}, "ground_state": {"method": "r²SCAN", "program": "our DFT code", "energy_above_hull_meV_per_atom": 14, "magnetic_order": "none"}, "notes_on_the_results": {"notes": ["By Löwdin's projections, Cu's d orbitals hold 9.74 electrons, and dxy + dx²−y² − (dxz + dyz)/2 − dz² is −0.05, with z along the axis of Vzz. These counts move charge from anions to cations, so they compare only between sites with like neighbours, and to about 0.03 electron. A positive imbalance makes Vzz more positive, but uneven p orbitals, which aren't counted, often outweigh it.", "The gradient at Ni1 and Ni2 is less sure than the known error says. In our repeats of gradients over 0.3 × 10²¹ V/m² that passed our other checks, our DFT code's and VASP's sizes differed by over a quarter at 17 of 48 sites of Ni and 12 of 44 of Ir, against 4% of all others.", "At Ca1, Ca2, Ni1 and Ni2, a coarser mesh of k-points may change the gradient by up to a quarter, or by 0.04 × 10²¹ V/m² where it is small."]}, "run_times": {"this_property": ["Our DFT code, r²SCAN single point with electric field gradients, 2 runs (9 atoms): 26 s (1,280 k-points) and 53 s (2,880 k-points) on 16 vCPUs (AMD EPYC).", "Our DFT code, r²SCAN single point (9 atoms, 576 k-points): 25 s on 16 vCPUs (AMD EPYC).", "Together these used 28 vCPU-minutes."]}}